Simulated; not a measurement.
{"formula": "La3In3Al2", "space_group": "Cmcm", "property": "Bader charges", "method": {"name": "r²SCAN, with Bader's analysis of the density", "program": "our DFT code", "known_error": "In our tests on over 100 crystals, our DFT code's and VASP's mean charges of an element differed by 0.01 e in the median, and by about 0.3 e at most, in perchlorates, where our DFT code's match a calculation with all the electrons."}, "notes": ["Sites are numbered by element in the order of the structure's list, and are given only where an element's atoms differ by 0.05 e or more.", "A Bader charge is not an oxidation state: in a salt it's usually smaller, and in an alloy it also counts how the atoms share the space.", "Our own script averages the atoms' charges, and gives any maximum of the density on a bond between two like atoms of a non-metal or metalloid to those atoms.", "Electrons between the atoms, as in an electride, count as an atom's unless the density has a maximum there.", "The remaining notes are on the crystal's structure and ground state.", "r²SCAN can give a metal moments that are too large, or that the real one lacks, and can choose the wrong order."], "values": {"mean_charges_e": {"La": 1.25, "In": -1.15, "Al": -0.14}, "charges_of_unlike_sites_e": {"La1": 1.19, "La2": 1.27, "In1": -1.41, "In2": -1.02}, "mean_basin_volumes_Å3": {"La": 26.5, "In": 32.6, "Al": 22.5}}, "structure": {"cell": {"a": 4.747, "b": 11.688, "c": 16.032}, "sites": [["La", "4c", 0, 0.1377, 0.25], ["La", "8f", 0, 0.4179, 0.1105], ["In", "4c", 0, 0.8478, 0.25], ["In", "8f", 0, 0.1231, 0.0362], ["Al", "8f", 0, 0.2892, 0.6047]], "relaxed_in": "r²SCAN", "starting_structure": "a calculated one from the Alexandria database"}, "ground_state": {"method": "r²SCAN", "program": "our DFT code", "energy_above_hull_meV_per_atom": 26, "magnetic_order": "ferromagnetic"}, "run_times": {"this_property": ["Our DFT code, r²SCAN single point with Bader charges (16 atoms, 288 k-points, spin-polarised): 64 s on 16 vCPUs (AMD EPYC)."]}}